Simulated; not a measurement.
{"material": "amorphous Zr₃₉Ti₃₅Si₂₆ oxide", "family": "amorphous high-κ oxides", "design": {"base": "Zr", "second": "Ti", "second_percent": 35, "third": "Si", "third_percent": 26, "fourth": null, "fourth_percent": 0, "nitrogen": 0}, "nominal_atomic_percent": {"O": 66.67, "Si": 8.67, "Ti": 11.67, "Zr": 13.0}, "method": "The learned potential PET-MAD-S 1.6 cooled 6 melts of about 100 atoms (starting temperature 3700 to 4300 K) at 82 to 96 K/ps, with its pressure corrected to DFT's, to 45% of their starting temperature, and then to 300 K in a few ps. r²SCAN+rVV10 then relaxed each glass's atoms and volume at 0 K. Springs kept the hot anions from pairing. So fast a quench leaves more disorder than a real glass has, and the composition may really crystallise or unmix. VASP then calculated the cells in r²SCAN+rVV10 at one k-point, without spin. A cell counts as relaxed if no force is over 0.15 eV/Å. A learned potential proposes how the ions follow a strain or a field, and directions in which it slides are pinned. That can leave one cell's modulus a fifth too high. The moduli are Voigt's averages, an upper bound. Neighbours are counted within 1.32 times the cation's usual distance to its three nearest anions, and their means are over the cations. The mean bond length averages each kind of bond's median. The formation energy is from the elements' crystals and molecules, whose runs had their own cutoff and k-meshes, with no correction. The electrons' responses are plain r²SCAN's. The spectrum is of independent electrons on a finer mesh, with the empty bands raised by HSE06's shift. Tauc's line is fitted where α is 30,000 to 200,000 per cm, and no gap is given where it ends well below the cells' lowest transitions. The index is at 633 nm, from ε∞ in a finite field, with that spectrum's dispersion.", "check_against_measurements": {"summary": "Against measurements on dense films and bulk glasses of oxides and oxynitrides, this method's mean error, and its root-mean-square error in a change, were: density 1% low and 5% (45 cases); Young's modulus 18% low and 21% (29 cases); index 1% high and 3% (34 cases); dielectric constant κ 3% low and 37% (76 cases); Tauc gap 13% low and 23% (31 cases, and 1 with no value). Over amorphous materials of all sorts, they were 1% high and 2% for 50 bond lengths, and 1% high and 13% for 53 coordination numbers. No formation energy or thermal conductivity was compared.", "properties": {"density": {"bar": "met", "least_change_taken_as_resolved": "12%"}, "Young's modulus": {"bar": "missed, with an error in a change of 21% (23% among films), against a bar of 11% and 64% for predicting no change", "least_change_taken_as_resolved": "26%"}, "refractive index": {"bar": "missed, with an error in a change of 4.1% among films, against a bar of 3.5% and 19% for predicting no change", "least_change_taken_as_resolved": "7%"}, "dielectric constant κ": {"bar": "missed, with an error in a change of 37% (45% among films), against a bar of 15% and 90% for predicting no change", "least_change_taken_as_resolved": "57%"}, "Tauc gap": {"bar": "missed, with an error in a change of 23%, against a bar of 9% and 39% for predicting no change", "least_change_taken_as_resolved": "26%"}, "mean bond length": {"bar": "missed, with an error in a change of 2.7% among films, against a bar of 2% and 22% for predicting no change", "least_change_taken_as_resolved": "4%"}, "mean coordination number": {"bar": "missed, with an error in a change of 13% (15% among films), against a bar of 10% and 69% for predicting no change", "least_change_taken_as_resolved": "17%"}}}, "known_limit": "In the comparison with measurements, five of nine films with much La or Zr had a calculated κ of 1.6 to 1.8 times the measured one, though two of LaLuO₃ had a third too little. So a rise in κ that comes from adding either may not be real.", "density_g_per_cm3": {"mean": 4.06, "standard_error": 0.037, "cells": 6}, "youngs_modulus_gpa": {"mean": 108.902, "standard_error": 2.189, "cells": 6}, "refractive_index": {"mean": 2.048, "standard_error": 0.012, "cells": 4}, "static_dielectric_constant": {"mean": 16.6, "standard_error": 0.872, "cells": 4}, "tauc_gap_ev": {"mean": 4.52, "standard_error": 0.102, "cells": 4}, "mean_coordination": {"mean": 5.41, "standard_error": 0.057, "cells": 6}, "mean_bond_length_angstrom": {"mean": 1.962, "standard_error": 0.005, "cells": 6}, "formation_energy_ev_per_atom": {"mean": -3.33, "standard_error": 0.002, "cells": 6}, "reuss_lower_bound_on_youngs_modulus_gpa": 99.803, "neighbours": {"O": {"Si": {"number": 0.522, "median_distance_angstrom": 1.63}, "Ti": {"number": 0.938, "median_distance_angstrom": 1.921}, "Zr": {"number": 1.245, "median_distance_angstrom": 2.132}}, "Si": {"O": {"number": 4.019, "median_distance_angstrom": 1.63}}, "Ti": {"O": {"number": 5.357, "median_distance_angstrom": 1.921}}, "Zr": {"O": {"number": 6.385, "median_distance_angstrom": 2.132}}}, "spectrum": {"note": "Near and below the gap it includes the defect states that so fast a quench leaves.", "photon_energy_ev": [3.5, 4.0, 4.5, 5.0, 5.5, 6.0, 6.5, 7.0, 7.5], "epsilon_2": [0.0, 0.001, 0.056, 0.474, 1.791, 3.202, 3.558, 4.048, 4.457]}, "notes_on_the_results": {"remarks": ["HSE06's highest filled and lowest empty levels at Γ, which may be a defect's, lie 4.71, 4.55, 4.06, 4.46 eV apart in the cells. It puts the six levels on each side of the gap 1.25 eV further apart, on average, than r²SCAN does.", "Tauc's line is fitted to the cells' mean r²SCAN spectrum of independent electrons, raised by that much, where α is 30,000 to 200,000 cm⁻¹. α first reaches 10,000 cm⁻¹ at 4.60 eV and 100,000 cm⁻¹ at 5.25 eV.", "The cells' own indices are 2.016, 2.066, 2.039, 2.070, and those cells' mean density is 4.046 g/cm³."]}, "run_times": ["melt and quench on the learned potential PET-MAD-S 1.6 (with VASP's single points, to correct its pressure), 6 runs (96 to 102 atoms): 8,223 to 9,243 s each on 4 vCPUs (AMD EPYC).", "r²SCAN+rVV10 relaxation in VASP, 6 runs (96 to 102 atoms): 438 to 1,102 s each on 16 vCPUs (AMD EPYC, Intel Xeon).", "r²SCAN response to a field in VASP, 4 runs (96 to 102 atoms): 1,314 to 1,744 s each on 16 vCPUs (AMD EPYC, Intel Xeon).", "r²SCAN+rVV10 force constants in VASP, 4 runs (96 to 102 atoms): 566 to 881 s each on 16 vCPUs (AMD EPYC, Intel Xeon).", "r²SCAN+rVV10 elastic constants in VASP, 6 runs (96 to 102 atoms): 742 to 1,659 s each on 16 vCPUs (AMD EPYC, Intel Xeon).", "HSE06 levels in VASP, 4 runs (96 to 102 atoms): 204 to 336 s each on 16 vCPUs (AMD EPYC, Intel Xeon).", "r²SCAN optical spectrum in VASP, 4 runs (96 to 102 atoms): 632 to 1,307 s each on 16 vCPUs (AMD EPYC, Intel Xeon)."]}